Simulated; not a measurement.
{"step": "Rh(MeCp)(chd)* + O* → Rh(cyclo[C(CH2)CHCHCHCH])(chd)* + OH*", "covered_by": "O*, 14 in the cell, or 7.9 a nm²", "abbreviations": {"MeCp": "methylcyclopentadienyl, C6H7", "chd": "1,3-cyclohexadiene, C6H8"}, "face": "Rh(211)", "about": "Part of a network of reactions for the thermal atomic layer deposition of Rh on itself. The slab was cut from the crystal at rev-vdW-DF2's lattice (a = 3.811 Å), and is 8.4 Å thick, with its lowest 50% of atoms held. It has (111) terraces three atoms wide, between (100) steps. In rev-vdW-DF2's tests of this slab with Cl, CO and an adatom, a finer k-mesh than the energies' moved an energy of adsorption by up to 0.02 eV (1.3%), a wider cell (where the site was the same) by 0.006 eV (0.4%), and more held layers by 0.03 eV (1.7%), where the percentages are of those energies' mean size. The clean slab has no moment in rev-vdW-DF2, but r²SCAN+rVV10 has a magnetic state that is 2 meV an atom lower, which isn't used.", "method": "Plane-wave PAW DFT in our DFT code. rev-vdW-DF2 made the structures and vibrations, from starts that learned potentials proposed, and r²SCAN+rVV10, optB88-vdW and RPBE are single points on those structures. optB88-vdW is close kin to rev-vdW-DF2, so their agreement shows little. RPBE has no dispersion, so it binds large fragments too weakly, to the slab and to each other. A star marks what is adsorbed. Energies are electronic, with no zero-point energy unless they say so. PET-MAD ran with D3 dispersion. The slab is Rh120, with its lowest 60 atoms held, in a cell of 1.78 nm² by 27.5 Å, with a dipole correction. Its k-mesh is 2×2 shifted for structures and 2×2 shifted for energies, which are extrapolated from a Gaussian smearing of 0.2 eV. Each energy had a search for lower electronic states. rev-vdW-DF2's also tested for a magnet, and the other methods have spin only where it found one. In a bond or a structure the slab's atoms are marked (s) and the layer's (l), and z is from the slab's highest atom under the layer alone. Atoms count as bonded within 1.22 times the sum of their covalent radii plus 0.1 Å, and hollows of different stacking aren't told apart. Wavenumbers are with the slab held still, so by the reduced mass the stretch of a bond to one of its atoms is too low, by up to about half where that atom is much the lighter. The layer is held still too, so the stretch of a heavy atom's bond to one of its light atoms can be several times too low. The layer's copies are spectators, and whatever the equation names is added to them. Every structure has that same count, which stay whole on the slab but are arranged anew, and its energy is taken against the layer alone, as its own search arranged it, which needn't be the lowest way. What is added can squeeze the spectators into the rest of a small cell, which can cost more than on a wide face at this coverage. Only a metal atom that is added, bare or in a complex, may bond to spectators, and not if one of its ligands is their like. Any other bond to one counts as another species, and so as another step. Whether such a layer would form, or last at a process's temperature, isn't tested here. Each reactant and product is at its lowest found, in a cell of its own with the whole layer. But Rh(MeCp)(chd)* was sought by landing the free molecule, so a lower form may lie behind a barrier. A path may pass through such a form, and the values still count from the given one.", "the_layer_alone_in_rev-vdW-DF2": {"copies_by_their_bonds": {"O to 3 Rh": 13, "O to 2 Rh": 1}}, "search": "The learned potential PET-MAD began 18 scans and 40 guesses with the bonds half made, tried tops in 112 further arrangements of the spectators, and refined the lowest. A further search put DFT's top on the clean face among the spectators. DFT tried only the lowest few paths, and a lower one may exist. Moves between sites, of the spectators too, are taken to be faster than the step.", "known_errors": ["Against 15 barriers of small molecules on Ru, Rh, Ir and NiAl, derived from measurements (three are those of functionals that match molecular beams, one of them RPBE), the mean absolute error was 0.41 eV (46% of the mean size) in rev-vdW-DF2, 0.50 (55%) in r²SCAN+rVV10, 0.35 (39%) in optB88-vdW and 0.16 (18%) in RPBE. On average rev-vdW-DF2 put the 7 from the gas 0.56 eV (77%) too low, the 5 splittings on the surface 0.29 eV (31%) too low and the 3 recombinations 0.28 eV (22%) too high. In rev-vdW-DF2, 29 differences between them of over 0.2 eV (0.87 on average) were 58% off, and 86% had the right sign. So rev-vdW-DF2 missed our pass mark (0.2 eV and 25%, with differences under 50% off and 85% right in sign). RPBE met it. Trends between faces are barely tested. No measured case had a halogen, a precursor or a large ligand, or was on Mo or a silicide.", "In all 26 whole reactions that were checked against tabulated enthalpies (of metal halides, carbonyls and RuO₄), all four methods put the way from the gaseous precursor to the film too far uphill, by a mean 1.6 to 1.9 eV a molecule (47% to 57% of the mean size). Their spread doesn't show this error, and how it's shared among the steps is unknown.", "That check is of clean faces. Among spectators only two values were checked, water's binding among O on Ru and CO's barrier to burning among O on Rh (with 0.44 of a layer, against the measured 0.5), and the mean absolute error was 0.18 eV (20% of the mean size) in rev-vdW-DF2, 0.33 (37%) in r²SCAN+rVV10, 0.18 (21%) in optB88-vdW and 0.27 (30%) in RPBE. These are too few for a pass.", "A lower arrangement may exist. A fragment that is no step's reactant has seldom had such a start.", "Of 161 random states and tops on covered faces, a search twice as long from another seed found one lower by over 0.1 eV for 29 (18%), by 1.12 eV at most, and only a higher one for 25. It found one for 1 of the 2 that had none.", "In 14 random cases with no spin in the narrower cells, VASP's r²SCAN+rVV10 gave the saddles' heights over their two ends within 0.008 eV of this program's on average (1.0% of their mean size), and 0.04 eV at worst."], "outcome": "The top is a saddle that was converged on DFT's forces, with a negative curvature along its mode. DFT relaxations from its two sides gave the structures before and after it. Those could stop at 0.05 eV/Å, so either may be a shelf and no true minimum.", "top_above_the_reactants_eV": {"clean": {"rev-vdW-DF2": 1.05, "r²SCAN+rVV10": 1.17, "optB88-vdW": 1.16, "RPBE": 1.08}}, "rates": {"about": "By transition-state theory, at kT/h over the highest in free energy of the top and the two sides, with no tunnelling, diffusion or count of equivalent paths. Where two fragments meet, a constant is per site, and is to be multiplied by both coverages. The adsorbate's atoms vibrate harmonically on a rigid slab, with imaginary modes and those under 50 cm⁻¹ raised to that, which understates the entropy of what is loosely bound. They leave out the layer's own vibrations and the entropy of its arrangements. The products apart have no energy here, so no rise to them is counted.", "°C": [200, 300, 400]}, "in_rev-vdW-DF2": {"apart": {"Rh(MeCp)(chd)*": "Rh to 5 Rh; C to 1 Rh (×6)", "O*": "O to 3 Rh"}, "along_the_path": {"before": {"eV_against_the_top_on_the_structures_mesh": -0.65, "parting_C2–H5_Å": 1.11, "forming_H5–O29_Å": 2.58, "bonded": "Rh to 5 Rh; C to 1 Rh (×3); O to 2 Rh"}, "top": {"eV_against_the_top_on_the_structures_mesh": 0.0, "parting_C2–H5_Å": 1.34, "forming_H5–O29_Å": 1.4, "bonded": "Rh to 5 Rh; C to 1 Rh (×4); O to 2 Rh"}, "after": {"eV_against_the_top_on_the_structures_mesh": -1.6, "parting_C2–H5_Å": 3.2, "forming_H5–O29_Å": 0.98, "bonded": "Rh to 5 Rh; C to 1 Rh (×4); O to 2 Rh"}}, "at_the_top": {"bonds_to_the_slab_Å": {"Rh1–Rh(s)": [2.6, 2.65, 2.65, 2.71, 2.74], "C2–Rh(s)": [2.35], "C7–Rh(s)": [2.12], "C9–Rh(s)": [2.21], "C13–Rh(s)": [2.2], "O29–Rh(s)": [1.95, 1.98]}, "own_bonds_Å": {"C2–H5": 1.34, "C2–C6": 1.47, "C6–C7": 1.47, "C7–C9": 1.49, "Rh1–C11": 2.13, "C9–C11": 1.47, "C6–C13": 1.43, "C11–C13": 1.49, "Rh1–C17": 2.25, "C15–C17": 1.45, "Rh1–C19": 2.24, "C17–C19": 1.41, "C19–C21": 1.51, "C21–C24": 1.54, "C15–C27": 1.35, "C24–C27": 1.49}, "bader_charge_e": -0.21, "bader_charges_e": {"Rh1": 0.24, "C2": -0.24, "C6": -0.03, "C7": -0.08, "C9": -0.07, "C11": -0.08, "C13": -0.11, "C15": -0.04, "C17": -0.09, "C19": -0.09, "C21": 0.04, "C24": 0.04, "C27": -0.01, "O29": -0.79}, "work_function_eV": {"the_layer_alone": 5.82, "with_it": 5.07}, "wavenumbers_cm-1": "1401i 60 78 87 105 113 140 147 167 182 195 202 221 252 273 296 308 348 371 387 424 461 497 521 542 555 560 573 627 647 668 739 747 767 801 818 827 858 878 886 908 911 927 933 937 951 973 987 993 1011 1047 1063 1129 1137 1139 1157 1197 1224 1224 1241 1259 1285 1296 1305 1312 1347 1380 1394 1411 1425 1458 1472 1575 2854 2879 2896 2956 2971 2983 2985 2999 3004 3028 3039 3041 3068 3093", "to_the_nearest_spectators_Å": ["H14–O(l) 2.23", "H28–O(l) 2.43", "H4–O(l) 2.45"]}}, "notes": ["Rh(MeCp)(chd)* is bound differently on the clean face (Rh to 5 Rh; C to 1 Rh (×5)), so the two faces' values are of unlike states.", "Some of the clean face's values are from a cell of another width.", "The two faces' tops are bound in unlike ways, so their difference includes a change of path."], "doubts": ["Some of these results are doubtful; see the notes after them."], "notes_on_the_results": {"doubts": ["Rh(MeCp)(chd)* on the clean face has a ring that lies on the slab, and holds its Rh by only one carbon, so it's well on the way to splitting."]}, "run_times": ["a search for a fragment's layers with the learned potential PET-MAD (160 atoms): 5,590 s on 16 vCPUs (Intel Xeon).", "anneals by molecular dynamics, and relaxations with a learned potential, and not DFT (134 atoms): 45 s on one shared H100.", "relaxations with a learned potential, and not DFT (134 atoms): 1 s on one shared H100.", "rev-vdW-DF2 relaxation of a slab in our DFT code, 5 runs (134 atoms): 206 to 1,166 s each on 16 vCPUs (AMD EPYC, Intel Xeon).", "rev-vdW-DF2 single point on a slab in our DFT code, with a search for lower electronic states, 4 runs (134 to 163 atoms): 84 to 604 s each on 16 vCPUs (AMD EPYC).", "a search for a fragment's poses with the learned potential PET-MAD (148 atoms): 2,821 s on 16 vCPUs (AMD EPYC).", "a search for a step's saddles with the learned potential PET-MAD, 3 runs (149 to 163 atoms): 2,072 to 3,552 s each on 16 vCPUs (AMD EPYC, Intel Xeon).", "a search for a fragment's poses among spectators with the learned potential PET-MAD (162 atoms): 3,549 s on 16 vCPUs (Intel Xeon).", "rev-vdW-DF2 search for a saddle and its ends in our DFT code, with the learned potential PET-MAD choosing the steps, 3 runs (163 atoms): 1,818 to 2,423 s each on 16 vCPUs (AMD EPYC).", "r²SCAN+rVV10 single point on a slab in our DFT code, with a search for lower electronic states, 2 runs (134 to 163 atoms): 334 to 945 s each on 16 vCPUs (AMD EPYC, Intel Xeon).", "optB88-vdW single point on a slab in our DFT code, with a search for lower electronic states, 2 runs (134 to 163 atoms): 98 to 184 s each on 16 vCPUs (AMD EPYC).", "RPBE single point on a slab in our DFT code, with a search for lower electronic states, 2 runs (134 to 163 atoms): 69 to 119 s each on 16 vCPUs (AMD EPYC).", "rev-vdW-DF2 force constants of an adsorbate by finite differences in our DFT code, 5 runs (163 atoms): 1,678 to 6,978 s each on 16 vCPUs (AMD EPYC, Intel Xeon)."]}